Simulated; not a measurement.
{"formula": "Ca2Ir2O7", "space_group": "Fd-3m", "property": "surface energy and work function", "of": {"face": "(1 1 0)", "terminations": ["2 O, with CaIr at 0.38 Å beneath it as cut", "CaIrO3, with 2 O at 1.42 Å beneath it as cut"]}, "method": {"name": "r²SCAN on a slab", "program": "dft", "known_error": "In our r²SCAN tests on four faces of Fe and Ni, work functions were 0.25 to 1.0 eV too low, and Fe's mean surface energy matched measurement; other magnets' are untested."}, "notes": ["The slab was started in the crystal's magnetic order, and no other was tried at the face.", "The surface stress is rough: in our test on one face of a metal, it went from 0.8 to 1.9 N/m with the mesh and the thickness.", "The cut breaks 10.9 Ca–O (2.21 to 2.56 Å) and 8.2 Ir–O (1.95 Å) bonds per nm², for the two new faces together.", "The slab's two sides differ, so its energy and stress are their means, and any pair of numbers is in the order of the terminations.", "The slab is bare and stoichiometric. A learned potential (PET-OMat) chose its cut and starting positions, from which r²SCAN relaxed it, with its middle held. A reconstruction may have been missed, and no other thickness was tried.", "The values leave out spin–orbit coupling.", "The remaining notes are on the crystal's structure and ground state.", "Without a U, r²SCAN can turn an insulating oxide or halide with moments into a metal.", "r²SCAN can give a metal moments that are too large, or that the real one lacks, and can choose the wrong order."], "caution": "Some of these results are doubtful; see the notes after them.", "structure": {"origin_choice": 2, "cell": {"a": 10.189}, "sites": [["Ca", "16c", 0, 0, 0], ["Ir", "16d", 0.5, 0.5, 0.5], ["O", "8a", 0.125, 0.125, 0.125], ["O", "48f", 0.4279, 0.125, 0.125]], "relaxed_in": "r²SCAN", "starting_structure": "a calculated one from the Alexandria database", "slab": {"atoms": 66, "thickness_A": 10.8, "surface_cell": {"a": 7.21, "b": 10.19, "gamma": 90.0}}}, "values": {"mean_surface_energy_J_per_m2": 1.54, "work_function_eV": [4.9, 5.14], "mean_tensile_surface_stress_averaged_over_directions_N_per_m": 0.6, "outer_atoms_move_out_from_slab_middle_A": [{"O": 0.12}, {"O": {"least": -0.05, "greatest": 0.51}, "Ca": -0.09, "Ir": -0.07}]}, "ground_state": {"method": "r²SCAN", "program": "dft", "energy_above_hull_meV_per_atom": 0, "magnetic_order": "ferromagnetic"}, "notes_on_the_results": {"notes": ["Another cut of this face, which the learned potential puts about as low or lower, wasn't calculated to the end or failed a check.", "The remaining notes are on the crystal's structure and ground state.", "The moments vanish in a run with spin–orbit coupling, so the magnetic order that is given may exist only without it."]}, "run_times": {"this_property": ["The learned potential PET-OMat, first guess at the structure, which DFT may not use (22 atoms): 8 s on 4 vCPUs (Intel Xeon).", "The learned potential PET-OMat, screening and relaxations of candidate slabs, 4 runs: from 94 s (at most 96 atoms, 1 face) to 2.7 min (at most 96 atoms, 4 faces) on 16 vCPUs, summing to 9.1 min.", "r²SCAN relaxation in a fixed cell (44 atoms, 25 k-points, spin-polarised, cell with vacuum, 6 steps): 7 s on one H100 GPU.", "r²SCAN relaxation in a fixed cell, 5 runs (spin-polarised, cell with vacuum): from 2.6 min (44 atoms, 25 k-points, 6 steps) to 9.8 min (44 atoms, 25 k-points, 12 steps) on 16 vCPUs (Intel Xeon), summing to 30 min.", "r²SCAN single point, 2 runs (spin-polarised): 4.0 min (44 atoms, 64 k-points, cell with vacuum) and 4.3 min (22 atoms, 768 k-points) on 4 vCPUs.", "r²SCAN single point, 7 runs (spin-polarised): from 3.2 min (44 atoms, 64 k-points, cell with vacuum) to 11 min (66 atoms, 48 k-points, cell with vacuum) on 16 vCPUs (Intel Xeon), summing to 47 min.", "Together these used 23 vCPU-hours and 7 s of an H100.", "These runs were for 6 cuts of its faces together."]}}